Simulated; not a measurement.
{"material": "amorphous Ge₃₈As₂₈Se₃₄", "family": "selector and phase-change alloys", "design": {"base": "Ge", "second": "Se", "second_percent": 34, "third": "As", "third_percent": 28, "fourth": null, "fourth_percent": 0}, "nominal_atomic_percent": {"As": 28.0, "Ge": 38.0, "Se": 34.0}, "method": "One cell of this glass, which learned potentials quenched from the melt and DFT then relaxed. One cell's values scatter about the glass's. The melts were cooled under a load, which was chosen to bring six trial glasses near their measured densities. So fast a quench leaves more disorder than a real glass has, and the composition may really crystallise or unmix. VASP then calculated the cells in r²SCAN+rVV10 at one k-point, without spin. A cell counts as relaxed if no force is over 0.15 eV/Å. A learned potential proposes how the ions follow a strain or a field, and directions in which it slides are pinned. That can leave one cell's modulus a fifth too high. The moduli are Voigt's averages, an upper bound. Neighbours are counted within 0.4 Å of the sum of their covalent radii but not across four-membered rings, and their means are over the atoms. The mean bond length averages each kind of bond's median. The formation energy is from the elements' crystals and molecules, whose runs had their own cutoff and k-meshes, with no correction. The electrons' responses are plain r²SCAN's. The spectrum is of independent electrons on a finer mesh, with the empty bands raised by HSE06's shift. Tauc's line is fitted where α is 100,000 to 400,000 per cm. The index is at 1550 nm, from that spectrum alone. The index leaves out the defects' absorption, below the Tauc gap or under 0.25 eV in r²SCAN. A nearly gapless cell's index can be a fifth from the others'.", "check_against_measurements": {"summary": "Against measurements on chalcogenide films and glasses, this method's mean error, and its root-mean-square error in a change, were: density 3% low and 4% (32 cases, and 1 with no value); Young's modulus 14% low and 20% (32 cases); index 7% high and 11% (18 cases); dielectric constant κ 4% high and 24% (8 cases, and 2 with no value); Tauc gap 22% low and 29% (27 cases). Over amorphous materials of all sorts, they were 1% high and 2% for 50 bond lengths, and 1% high and 13% for 53 coordination numbers. Between like materials the Tauc gap did no better than predicting no change. There were too few cases to judge dielectric constant κ. No formation energy or thermal conductivity was compared.", "properties": {"density": {"bar": "met", "least_change_taken_as_resolved": "10%"}, "Young's modulus": {"bar": "missed, with an error in a change of 20%, against a bar of 13% and 44% for predicting no change", "least_change_taken_as_resolved": "22%"}, "refractive index": {"bar": "missed, with an error in a change of 11%, against a bar of 3.5% and 22% for predicting no change", "least_change_taken_as_resolved": "13%"}, "mean bond length": {"bar": "missed, with an error in a change of 2.7% among films, against a bar of 2% and 22% for predicting no change", "least_change_taken_as_resolved": "4%"}, "mean coordination number": {"bar": "missed, with an error in a change of 13% (15% among films), against a bar of 10% and 69% for predicting no change", "least_change_taken_as_resolved": "17%"}}, "failed": {"Tauc gap, between like materials": "an error in a change of 29%, against a bar of 9% and 24% for predicting no change"}}, "atoms_in_the_cell": {"As": 28, "Ge": 38, "Se": 34}, "density_g_per_cm3": 4.776, "youngs_modulus_gpa": 31.54, "mean_coordination": 3.04, "mean_bond_length_angstrom": 2.461, "formation_energy_ev_per_atom": -0.047, "static_dielectric_constant": 16.246, "refractive_index": 3.575, "tauc_gap_ev": 0.95, "bulk_modulus_gpa": 23.901, "shear_modulus_gpa": 12.32, "electronic_dielectric_constant": 11.169, "hse06_gap_between_levels_at_gamma_ev": 1.097, "failures": [], "structure_from_the_learned_potential": {"cubic_cell_side_angstrom": 13.792, "positions_angstrom": {"As": [[11.235, 6.836, 7.914], [10.14, 9.056, 11.113], [8.741, 6.49, 2.877], [3.085, 4.252, 6.319], [1.38, 7.691, 11.535], [7.859, 0.87, 1.029], [13.468, 7.156, 9.903], [2.322, 10.787, 8.833], [9.648, 6.914, 6.065], [4.198, 12.61, 3.506], [8.164, 11.256, 3.044], [5.319, 5.936, 9.741], [5.575, 13.286, 8.485], [10.862, 3.745, 4.635], [7.575, 6.504, 12.935], [1.982, 13.118, 9.624], [13.247, 7.516, 6.037], [4.224, 0.099, 10.461], [3.728, 2.498, 10.087], [2.174, 11.201, 12.976], [7.911, 5.182, 6.655], [9.075, 3.024, 1.02], [7.653, 4.302, 2.654], [8.918, 13.634, 2.985], [13.254, 8.23, 13.001], [3.975, 13.713, 1.298], [3.935, 0.131, 6.745], [7.16, 7.4, 8.926]], "Ge": [[6.183, 9.498, 9.776], [2.964, 5.77, 12.24], [2.909, 9.297, 5.267], [5.989, 3.537, 9.805], [4.764, 10.976, 8.324], [12.068, 0.618, 13.531], [3.576, 8.869, 0.832], [8.063, 10.396, 11.185], [0.482, 10.011, 0.529], [5.459, 0.483, 4.835], [4.562, 5.879, 7.395], [0.711, 12.733, 11.714], [9.537, 6.897, 0.626], [1.209, 1.348, 8.166], [0.947, 6.843, 7.836], [8.43, 3.49, 4.841], [8.735, 7.047, 10.801], [7.954, 0.966, 5.022], [8.988, 9.354, 5.381], [13.499, 6.102, 0.464], [0.181, 0.923, 2.919], [10.612, 9.165, 8.719], [5.825, 11.181, 2.384], [9.033, 10.809, 0.757], [10.916, 6.248, 4.069], [9.728, 1.846, 8.127], [10.9, 1.842, 2.975], [7.513, 3.977, 13.082], [12.638, 4.785, 10.993], [5.55, 1.745, 1.561], [1.208, 12.986, 1.326], [13.382, 1.264, 6.131], [11.468, 0.95, 10.059], [4.026, 2.385, 7.628], [9.566, 13.071, 13.333], [13.077, 7.675, 3.461], [13.028, 9.919, 6.235], [2.626, 9.763, 11.066]], "Se": [[12.775, 11.716, 1.177], [4.731, 8.806, 11.557], [0.899, 0.833, 13.145], [11.226, 10.237, 4.697], [8.42, 12.75, 11.201], [6.086, 6.355, 5.611], [12.504, 10.585, 8.446], [11.25, 5.356, 13.664], [12.767, 2.558, 1.585], [8.748, 10.191, 7.687], [0.798, 4.501, 12.865], [5.226, 3.405, 13.698], [9.308, 13.71, 6.678], [11.751, 3.086, 6.795], [3.119, 7.901, 7.675], [5.397, 12.098, 0.197], [7.267, 9.731, 13.362], [12.15, 0.043, 4.345], [12.138, 12.581, 11.225], [10.659, 9.002, 0.967], [3.514, 6.435, 0.698], [1.199, 2.238, 4.637], [10.047, 5.397, 9.706], [4.943, 2.569, 3.752], [13.556, 2.197, 9.911], [5.352, 8.882, 2.539], [6.473, 2.759, 7.593], [10.923, 2.26, 12.013], [1.709, 9.368, 2.422], [5.024, 10.48, 6.015], [0.414, 5.638, 2.637], [1.2, 11.147, 5.707], [7.861, 2.78, 11.036], [1.299, 4.499, 7.878]]}}, "structure_relaxed_by_dft": {"cubic_cell_side_angstrom": 13.791, "positions_angstrom": {"As": [[11.396, 6.986, 7.766], [10.126, 9.085, 11.049], [8.811, 6.472, 2.81], [2.969, 4.244, 6.272], [1.393, 7.667, 11.587], [7.78, 0.983, 0.933], [13.452, 7.329, 9.945], [2.348, 10.692, 9.024], [9.664, 6.942, 6.04], [4.253, 12.694, 3.392], [8.337, 11.375, 2.896], [5.218, 5.904, 9.684], [5.452, 13.314, 8.594], [10.911, 3.67, 4.661], [7.561, 6.593, 12.93], [1.728, 12.942, 9.776], [13.262, 7.638, 6.115], [3.971, 0.085, 10.503], [3.545, 2.511, 10.047], [2.695, 10.75, 13.499], [7.97, 5.149, 6.693], [8.988, 3.135, 1.066], [7.606, 4.336, 2.74], [8.908, 13.754, 2.862], [13.281, 8.159, 13.085], [4.017, 0.046, 1.204], [3.888, 0.095, 6.741], [7.16, 7.29, 8.887]], "Ge": [[6.215, 9.427, 9.729], [2.974, 5.744, 12.219], [2.963, 9.454, 5.29], [5.864, 3.498, 9.82], [4.757, 10.972, 8.399], [12.148, 0.799, 13.662], [3.507, 8.853, 1.171], [8.048, 10.421, 11.082], [0.582, 9.887, 0.625], [5.465, 0.499, 4.85], [4.539, 5.832, 7.304], [0.267, 12.192, 11.861], [9.596, 6.858, 0.548], [1.098, 0.99, 8.106], [0.975, 6.885, 7.937], [8.458, 3.44, 4.869], [8.738, 7.044, 10.789], [7.964, 0.939, 5.005], [8.945, 9.344, 5.29], [13.669, 6.044, 0.52], [0.198, 0.895, 2.871], [10.63, 9.249, 8.646], [5.981, 11.381, 2.278], [9.256, 10.883, 0.547], [10.895, 6.138, 4.096], [9.724, 1.911, 8.05], [10.907, 1.889, 2.868], [7.449, 4.073, 13.095], [12.33, 4.902, 11.063], [5.57, 1.867, 1.606], [1.228, 12.928, 1.326], [13.269, 1.088, 6.115], [11.356, 1.017, 10.012], [3.958, 2.379, 7.575], [9.715, 13.128, 12.895], [12.908, 7.61, 3.506], [13.044, 10.068, 6.222], [2.747, 9.712, 11.277]], "Se": [[12.833, 11.65, 1.033], [4.848, 8.64, 11.527], [0.819, 0.551, 13.007], [11.254, 10.239, 4.65], [8.166, 12.768, 10.974], [6.163, 6.324, 5.595], [12.444, 10.797, 8.389], [11.377, 5.325, 13.589], [12.861, 2.65, 1.548], [8.693, 10.151, 7.612], [0.978, 4.438, 12.968], [5.153, 3.538, 13.731], [9.326, 13.701, 6.689], [11.871, 3.104, 6.824], [3.131, 7.904, 7.592], [5.599, 12.311, 0.097], [7.359, 9.825, 13.319], [12.09, 0.002, 4.195], [11.665, 12.58, 11.09], [10.684, 8.925, 1.057], [3.797, 6.585, 0.646], [1.194, 2.043, 4.704], [10.089, 5.343, 9.856], [4.899, 2.611, 3.826], [13.511, 2.065, 9.798], [5.488, 9.061, 2.499], [6.386, 2.775, 7.591], [10.982, 2.326, 12.015], [1.634, 9.229, 2.666], [5.09, 10.512, 6.074], [0.409, 5.608, 2.751], [1.249, 11.302, 5.817], [7.718, 2.753, 11.1], [1.348, 4.554, 8.013]]}}, "run_times": ["melt and quench on a learned NEP in LAMMPS, and an anneal on PET-MAD-S 1.6, 6 runs (100 atoms): 758 to 913 s each on 4 vCPUs (Intel Xeon).", "r²SCAN+rVV10 relaxation in VASP, 6 runs (100 atoms): 451 to 1,382 s each on 16 vCPUs (AMD EPYC, Intel Xeon).", "r²SCAN response to a field in VASP, 3 runs (100 atoms): 1,201 to 4,491 s each on 16 vCPUs (AMD EPYC, Intel Xeon).", "r²SCAN+rVV10 elastic constants in VASP, 6 runs (100 atoms): 593 to 1,053 s each on 16 vCPUs (AMD EPYC, Intel Xeon).", "HSE06 levels in VASP, 4 runs (100 atoms): 106 to 168 s each on 16 vCPUs (Intel Xeon).", "r²SCAN optical spectrum in VASP, 4 runs (100 atoms): 316 to 831 s each on 16 vCPUs (Intel Xeon).", "r²SCAN+rVV10 force constants in VASP, 2 runs (100 atoms): 390 to 430 s each on 16 vCPUs (Intel Xeon).", "r²SCAN response to a field in VASP, with no result: 100 s on 16 vCPUs (AMD EPYC)."]}